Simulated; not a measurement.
{"formula": "La3Co3Ag", "space_group": "P6_3/m", "property": "magnetic ground state among collinear orders", "method": {"name": "r²SCAN", "program": "dft", "known_error": "On metals of V to Ni other than oxides and halides in our tests, it told rightly whether a magnet has a net moment or is an antiferromagnet in 82 of 96, made strong magnets' net moments 14% too large on average, and gave moments to 13 of 22 that have no magnetic order. Its competing phases and elements may have used any of our builds. Put on one zero, their energies agreed within 0.13 meV per atom in nine of ten, but about one magnetic run in fifty ended in another state."}, "notes": ["The moments are spins alone, and a site's is that within a sphere whose radius is about 0.4 of its atom's shortest bond.", "r²SCAN puts the magnetic metals Cr, Fe and Co too low in energy beside many of their compounds, so one that has been made can seem unstable, most of all where that element is among its competing phases.", "Plain r²SCAN's moments in the antiferromagnetic metals that we tested were about right where the measured ones are large, but 1 to 2 μB too high where those are about 2 μB or less. Plain r²SCAN also gives moments, small or large, to many metals that have no magnetic order."], "caution": "Some of these results are doubtful; see the notes after them.", "values": {"magnetic_order": "antiferromagnetic", "kind_of_order_is_decided_in_this_method": true, "net_moment_μB_per_formula_unit": 0.0, "site_moments_μB": {"La": [0.14, -0.14], "Co": [1.37, -1.37]}, "list_of_orders": [{"order": "the ground state's order (spins opposed in none of the Co–Co pairs at 2.34 Å, none at 2.55 Å, none at 7.03 Å, 2/3 at 7.05 Å and 2/3 at 7.36 Å)", "energy_meV_per_magnetic_atom": -6.0}, {"order": "parallel spins", "energy_meV_per_magnetic_atom": 0}, {"order": "spins opposed in none of the Co–Co pairs at 2.34 Å, half at 2.55 Å, half at 7.03 Å, half at 7.05 Å and 2/3 at 7.36 Å", "energy_meV_per_magnetic_atom": 45}, {"order": "spins opposed in none of the Co–Co pairs at 2.34 Å, half at 2.55 Å, half at 7.03 Å, half at 7.05 Å and none at 7.36 Å", "energy_meV_per_magnetic_atom": 49}]}, "structure": {"cell": {"a": 9.421, "c": 4.312}, "sites": [["La", "6h", 0.3809, 0.067, 0.25], ["Co", "6h", 0.013, 0.8632, 0.25], ["Ag", "2c", "1/3", "2/3", 0.25]], "relaxed_in": "r²SCAN", "starting_structure": "a calculated one from the Alexandria database"}, "ground_state": {"method": "r²SCAN", "program": "dft", "energy_above_hull_meV_per_atom": 125}, "notes_on_the_results": {"notes": ["By their coarse meshes of k-points, the list's energies can be several meV off.", "Spins are parallel out to 7.01 Å, and opposed in 2/3 of the Co–Co pairs at 7.06 Å and in 2/3 at 7.37 Å. The spins form (100) layers 1.2 to 5.8 Å apart, three up and three down.", "This is the lowest state found from 14 collinear starts. The list's distances and energies, per Co, are from rougher runs with fewer k-points, on the structure relaxed from parallel spins. With the two compared states relaxed and with the full k-points, this state lies 6.1 meV per Co below parallel spins. The list leaves out further states, from +57 up.", "In its magnetic order, a distortion strains the crystal by up to 0.9% and shifts atoms by up to 0.03 Å, which is averaged out in the structure that is given."]}}